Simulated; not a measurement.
{"formula": "CH2N4O", "space_group": "P4_12_12", "property": "effective masses", "method": {"name": "r²SCAN+rVV10 without spin–orbit coupling or phonons, as the bare bands' conductivity masses, averaged over each edge's carriers at 300 K", "program": "The DFT code and BoltzTraP2 26.3.1"}, "notes": ["A carrier's mass is the harmonic mean over directions.", "The distance to the next band is the least at one k-point, among the states within 0.1 eV of the edge.", "Values are capped at 50 mₑ. A heavier mass is only rough, and the interpolation's noise can make it far too light.", "Coordinates of k are in the reciprocal axes of the conventional cell.", "The remaining notes are on the crystal's structure and ground state.", "In a crystal of molecules, the gap in r²SCAN+rVV10 was typically 35 to 45% narrower than by G₀W₀ in our tests."], "values": {"electron_mass_mₑ": 7.1, "electron_masses_by_direction_mₑ": {"in the ab plane": 4.9, "along c": "over 50"}, "electron_density_of_states_mass_mₑ": 15, "effective_density_of_conduction_states_at_300_K_per_cm3": 1.4e+21, "conduction_bottom_at": "near k = (0.43, 0.43, 0)", "distance_to_the_next_conduction_band_eV": 0.0, "hole_mass_mₑ": 14, "hole_masses_by_direction_mₑ": {"in the ab plane": 16, "along c": 10}, "hole_density_of_states_mass_mₑ": 18, "effective_density_of_valence_states_at_300_K_per_cm3": 1.8e+21, "valence_top_at": "near k = (0.43, 0.43, 0)", "distance_to_the_next_valence_band_eV": 0.0}, "structure": {"cell": {"a": 5.369, "c": 10.965}, "sites": [["C", "4a", 0.0156, 0.0156, 0], ["H", "8b", 0.1348, 0.7344, 0.1271], ["O", "4a", 0.1799, 0.1799, 0], ["N", "8b", 0.0119, 0.7959, 0.0608], ["N", "8b", 0.1707, 0.7001, 0.7871]], "relaxed_in": "r²SCAN+rVV10", "starting_structure": "a measured one from the Crystallography Open Database"}, "ground_state": {"method": "r²SCAN+rVV10", "program": "dft", "energy_above_hull_meV_per_atom": 272, "magnetic_order": "none"}, "notes_on_the_results": {"notes": ["Electrons, whose edge lies at a point near k = (0.43, 0.43, 0): 4.87 mₑ in the ab plane and 77 along c, with a harmonic mean of 7.08. Their density-of-states mass, with all bands and valleys, is 14.8 mₑ. At the edge's own wavevector, the next band lies 0.03 eV higher. Among the states within 0.1 eV of the edge, that vertical distance falls to zero.", "Two bands meet at the valence top, to within 5 meV.", "The remaining notes are on the crystal's structure and ground state.", "Its volume ends 6% smaller than in the measured structure from which it began. The calculation leaves out thermal and zero-point expansion."], "on_the_method": {"known_error": "We have no test on crystals of molecules or on bands as narrow as its electrons' and holes', whose masses depend strongly on the functional, and whose real carriers often hop as small polarons."}}, "run_times": {"this_property": ["r²SCAN+rVV10 single point with band energies, 5 runs (32 atoms, 36 k-points): from 9 s (bands at 38 k-points) to 30 s (bands at 320 k-points) on 16 vCPUs (AMD EPYC), summing to 94 s.", "r²SCAN+rVV10 single point with band energies (32 atoms, 36 k-points, bands at 1 k-point): 11 s on 4 vCPUs (Intel Xeon).", "BoltzTraP2, band interpolation and Boltzmann transport (32 atoms, 8 bands, 184 irreducible k-points): 5 s on 4 vCPUs (AMD EPYC).", "Together these used 26 vCPU-minutes."]}}